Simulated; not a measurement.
{"formula": "TiPdAu4", "space_group": "P2_1/m", "property": "Bader charges", "method": {"name": "r²SCAN, with Bader's analysis of the density", "program": "our DFT code", "known_error": "In our tests on over 100 crystals, our DFT code's and VASP's mean charges of an element differed by 0.01 e in the median, and by about 0.3 e at most, in perchlorates, where our DFT code's match a calculation with all the electrons."}, "notes": ["Sites are numbered by element in the order of the structure's list, and are given only where an element's atoms differ by 0.05 e or more.", "A Bader charge is not an oxidation state: in a salt it's usually smaller, and in an alloy it also counts how the atoms share the space.", "Our own script averages the atoms' charges, and gives any maximum of the density on a bond between two like atoms of a non-metal or metalloid to those atoms.", "Electrons between the atoms, as in an electride, count as an atom's unless the density has a maximum there.", "The values leave out spin–orbit coupling.", "The remaining notes are on the crystal's structure and ground state.", "r²SCAN can give a metal moments that are too large, or that the real one lacks, and can choose the wrong order."], "values": {"mean_charges_e": {"Ti": 1.59, "Pd": -0.14, "Au": -0.36}, "charges_of_unlike_sites_e": {"Au1": -0.23, "Au2": -0.42, "Au3": -0.4}, "mean_basin_volumes_Å3": {"Ti": 10.0, "Pd": 16.2, "Au": 18.5}}, "structure": {"cell": {"a": 4.96, "b": 5.843, "c": 6.924, "beta": 90.71}, "sites": [["Ti", "2e", 0.1609, 0.25, 0.6697], ["Pd", "2a", 0, 0, 0], ["Au", "2e", 0.4844, 0.25, 0.9925], ["Au", "2e", 0.8412, 0.25, 0.3283], ["Au", "4f", 0.3282, 0.5032, 0.3364]], "relaxed_in": "r²SCAN", "starting_structure": "a calculated one from the Alexandria database"}, "ground_state": {"method": "r²SCAN", "program": "our DFT code", "energy_above_hull_meV_per_atom": 73, "magnetic_order": "antiferromagnetic"}, "run_times": {"this_property": ["Our DFT code, r²SCAN single point with Bader charges (12 atoms, 420 k-points, spin-polarised): 3.1 min on 16 vCPUs (Intel Xeon)."]}}